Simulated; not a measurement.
{"formula": "Co3V2O8", "space_group": "Cmc2_1", "property": "effective masses", "method": {"name": "r²SCAN+U without spin–orbit coupling or phonons, as the bare bands' conductivity masses, averaged over each edge's carriers at 300 K", "program": "The DFT code and BoltzTraP2 26.3.1"}, "notes": ["A carrier's mass is the harmonic mean over directions.", "The distance to the next band is the least at one k-point, among the states within 0.1 eV of the edge.", "A density-of-states mass is that of one band with both spins which would hold as many carriers.", "The moments are held in their order, which a real crystal may have lost at 300 K. Another order, even of nearly the same energy, can halve or double a heavy mass.", "These masses can depend strongly on the U, and with the same U two codes differed by a quarter in one of our tests. Real carriers in such a crystal may hop as small polarons, which are left out.", "Coordinates of k are in the reciprocal axes of the conventional cell.", "The remaining notes are on the crystal's structure and ground state.", "The crystal's structure is within 0.1 Å of space group Cmce.", "In our tests on oxides, the gap in r²SCAN with a U missed measured ones by 0.5 eV on average, and was about as often too wide as too narrow.", "r²SCAN+U can choose the wrong magnetic order, or give one to a crystal that really has none.", "With a U, an order of the d orbitals can distort a crystal far more than it really does."], "caution": "Some of these results are doubtful; see the notes after them.", "structure": {"cell": {"a": 6.023, "b": 11.518, "c": 8.294}, "sites": [["Co", "4a", 0, 0.2482, 0], ["Co", "8b", 0.2496, 0.3834, 0.2484], ["V", "4a", 0, 0.1273, 0.3815], ["V", "4a", 0, 0.3725, 0.6189], ["O", "4a", 0, 0.0003, 0.7745], ["O", "4a", 0, 0.2484, 0.247], ["O", "4a", 0, 0.2502, 0.7521], ["O", "4a", 0, 0.4983, 0.7294], ["O", "8b", 0.23, 0.3687, 0.4995], ["O", "8b", 0.2305, 0.1333, 0.5004]], "relaxed_in": "r²SCAN+U (U = 2.3 eV on Co and 1 eV on V)", "starting_structure": "a measured one from the Crystallography Open Database"}, "values": {"electron_mass_mₑ": 4.8, "electron_masses_by_direction_mₑ": {"along a": 2.8, "along b": 6.2, "along c": 9.3}, "electron_density_of_states_mass_mₑ": 4.9, "effective_density_of_conduction_states_at_300_K_per_cm3": 2.7e+20, "conduction_bottom_at": "Γ", "distance_to_the_next_conduction_band_of_its_spin_eV": 0.0, "distance_to_the_conduction_bottom_of_the_other_spin_eV": 0.07, "hole_mass_mₑ": 3.1, "hole_masses_by_direction_mₑ": {"along a": 1.8, "along c": 3.0, "along b": 12}, "hole_density_of_states_mass_mₑ": 2.1, "effective_density_of_valence_states_at_300_K_per_cm3": 7.5e+19, "valence_top_at": "zone-boundary point k = (0, 1, 0)", "distance_to_the_next_valence_band_of_its_spin_eV": 0.01, "distance_to_the_valence_top_of_the_other_spin_eV": 0.08}, "ground_state": {"method": "r²SCAN+U", "program": "dft", "energy_above_hull_meV_per_atom": 0, "magnetic_order": "ferromagnetic"}, "notes_on_the_results": {"notes": ["HSE06 puts the valence top near k = (0, 0.78, 0), so the holes' masses may differ from these.", "The remaining notes are on the crystal's structure and ground state.", "The crystal's relaxation began in space group Cmce with 26 atoms in the primitive cell, and didn't keep that symmetry."], "on_the_method": {"known_error": "We have no test on magnets or on bands as narrow as its electrons' and holes', whose masses depend strongly on the functional and the U, and whose real carriers often hop as small polarons."}}, "run_times": {"this_property": ["r²SCAN+U single point with band energies, 7 runs (26 atoms, 180 k-points, spin-polarised): from 41 s (bands at 45 k-points) to 2.3 min (bands at 244 k-points) on 16 vCPUs (AMD EPYC), summing to 11 min.", "BoltzTraP2, band interpolation and Boltzmann transport (26 atoms, 26 bands, 456 irreducible k-points): 9 s on 4 vCPUs (AMD EPYC).", "Together these used 3.0 vCPU-hours."]}}